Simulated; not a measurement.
{"formula": "RbSmO2", "space_group": "R-3m", "property": "point defect", "of": {"defect": "O vacancy"}, "method": {"name": "r²SCAN supercell at one k-point, searched from several starting structures in PBEsol, corrected for its size, and set against HSE06's band edges", "program": "VASP 6.6.1, with our DFT code for the band edges and the permittivity, and pydefect 0.10.1 for the correction", "known_error": "Seven anion vacancies' levels were 0.6 eV from measured ones on average; formation energies were 0.5 eV off for Schottky and Frenkel pairs, nearly all in halides, and a like calculation of neutral oxygen vacancies was 0.8 eV off."}, "notes": ["Charges from +2 to 0 were calculated, in a supercell of 48 atoms whose images lie 9.9 Å apart. There, at one mean-value k-point, away from Γ, VASP relaxed five defect structures with PBEsol, and then, with r²SCAN, the best at each charge that the defect held. A relaxation stops, often at its first step in the second functional, once it is predicted to gain under 4 meV more in the first or 8 meV in the second, and that gain is counted. One that runs out of steps may have up to 50 meV left. The size correction (after Kumagai and Oba) uses a static permittivity of 10.3 to 19.0 by axis.", "Aligned by the mean electrostatic potential, HSE06's valence-band top lies 0.72 eV below r²SCAN's, and its conduction-band bottom 0.28 eV above r²SCAN's, whose gap is 3.93 eV with the supercell's settings. The 4f electrons of Sm are held in the core, so any band edge, level or trapping that they would bring is left out. Unless it is said below, a deep level stays put while those edges move, so its depth changes by that edge's shift.", "The remaining notes are on the crystal's structure and ground state.", "Sm is calculated as trivalent, with its 4f electrons held in the core, so their moment and levels are left out. Its PAW file is pslibrary's, regenerated with an added f projector that was set by agreement with VASP.", "Sm's empty 4f level may really lie below the conduction band, and narrow the gap.", "The gap in r²SCAN is usually too narrow, unless a real 4f level lies inside it."], "caution": "Some of these results are doubtful; see the notes after them.", "structure": {"cell": {"a": 3.582, "c": 19.619}, "sites": [["Rb", "3a", 0, 0, 0], ["Sm", "3b", 0, 0, 0.5], ["O", "6c", 0, 0, 0.2267]], "relaxed_in": "r²SCAN", "starting_structure": "a measured one from the Crystallography Open Database"}, "values": {"host_band_gap_eV": 4.93, "stable_charges": [2, 1, 0], "further_charges_may_be_stable": true, "transition_levels": [{"charges": "+2/+1", "above_valence_band_eV": 2.69, "below_conduction_band_eV": 2.24}, {"charges": "+1/0", "above_valence_band_eV": 4.22, "below_conduction_band_eV": 0.71}], "formation_energy_with_fermi_level_at_valence_band_top_eV": {"+2": -4.21, "+1": -1.52, "0": 2.7}, "formation_energy_with_fermi_level_in_mid_gap_eV": 0.72, "growth_for_these_energies": {"favours_the_defect": "most", "chemical_potentials_from_elements_at_0_K_eV": {"O": -4.25}, "in_equilibrium_with": ["elemental Rb", "solid Sm₂O₃ from the Materials Project"]}, "opposite_growth": {"chemical_potentials_from_elements_at_0_K_eV": {"O": -1.1}, "in_equilibrium_with": ["O₂ gas at 1000 K and 1 bar"], "adds_to_formation_energy_eV": 3.15}, "unpaired_electrons": {"+2": 0, "+1": 1, "0": 0}, "capture_of_a_carrier": {"charge_before": 1, "captures": "hole", "zero_phonon_line_eV": 2.68, "relaxation_energy_eV": 0.75, "mean_phonon_energy_meV": 43, "huang_rhys_factor": 17.6, "classical_barrier_to_nonradiative_capture_eV": 1.23, "emission_peak_if_radiative_eV": 1.93, "emission_width_at_300_K_eV": 0.51}}, "ground_state": {"method": "r²SCAN", "program": "our DFT code", "energy_above_hull_meV_per_atom": 0, "magnetic_order_without_4f_moments": "none"}, "notes_on_the_results": {"notes": ["At a charge of +2, its 3 nearest Sm (at first 2.38 Å away) move about 0.25 Å outwards. At a charge of +1, with one unpaired electron and 77% of the atoms' spin on three Rb and three Sm, its 3 nearest Sm (at first 2.38 Å away) move about 0.15 Å outwards. At a charge of 0, its 3 nearest Sm (at first 2.38 Å away) move about 0.1 Å outwards.", "At a charge of +1 the defect can capture a hole from the valence-band top, which frees 2.68 eV. The atoms then move, by 2.6 amu^½ Å in mass-weighted distance, and give 0.75 eV to phonons, so the emission peaks at 1.93 eV. Of that relaxation, 0.38 eV is the correction for the cell's size, mostly for the ions' polarisation beyond it. The motion and its forces are only those within the cell. By the forces that set off that motion, the phonons' mean energy is 43 meV, and so the Huang–Rhys factor is 18. That makes the band 0.42 eV wide at half its height in the cold, and 0.51 eV at 300 K. The two states' parabolas cross 1.2 eV up, which is the classical barrier to capture without light. Any error in HSE06's gap passes into these energies. Stiff modes rule the phonons' mean energy, so the Huang–Rhys factor is a lower bound. The hole is taken from its band's edge, though by this method it first traps itself in this crystal, by 0.49 eV, which would lower the zero-phonon line by as much. In our tests in GaN, this method's emission peaks were 0.15 to 0.9 eV too low.", "No run was made at a negative charge, since the search stops where PBEsol shows no level of the defect's own for more electrons, so such a state isn't ruled out.", "O₂ is taken as no richer than at 1000 K and 1 bar, and all else is at 0 K. With the Fermi level less than 2.10 eV above the valence-band top its energy is below zero, so it would form until it had pushed the Fermi level back.", "HSE06 often makes so wide a gap too narrow, by a few tenths of an eV or, in the widest, by over 2 eV, so levels may lie further from one edge or both than is given, and one just inside the true gap may be missed. The edges' error also passes into the formation energies of charged states, and of those with a shallow or localised carrier.", "Another form of this crystal is 1 meV per atom lower, so this one may be unstable to a distortion that this supercell can't hold."]}, "run_times": {"this_property": ["Our DFT code, r²SCAN single point (4 atoms, 196 k-points): 5 s on 4 vCPUs (Intel Xeon).", "Our DFT code, HSE06 single point with band energies (4 atoms, 81 k-points, bands at 3 k-points): 22 s on 16 vCPUs (Intel Xeon).", "Our DFT code, r²SCAN single point with band energies (4 atoms, 256 k-points, bands at 4 k-points): 4 s on 4 vCPUs (Intel Xeon).", "Our DFT code, r²SCAN DFPT Γ-point phonons, permittivity and Born charges with their ground state (4 atoms, 196 k-points, 256-point k-mesh for the field's response in a reduced basis, 672-point k-mesh for the sum of the electric susceptibility): 3.6 min on 4 vCPUs (Intel Xeon).", "pydefect, finite-size charge corrections, 7 runs: 2 s each on 4 vCPUs (AMD EPYC), summing to 14 s.", "Its runs, timed or not, include those on the perfect crystal, and any on an element, but not those behind its hull of competing phases."]}}